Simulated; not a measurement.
{"formula": "CaI2", "space_group": "P-3m1", "property": "relaxed structure and ground state", "method": {"name": "rVV10", "program": "VASP 6.6.1", "in_general": "The crystal is relaxed with density functional theory in VASP, a plane-wave PAW code, using rVV10, a nonlocal van der Waals functional, with spin. DFT starts from a learned potential's guess (PET-MAD or PET-OMat) where that lies near the starting structure, and from the starting structure too where the guess goes far. A few collinear magnetic orders are tried wherever a moment survives, and the relaxation keeps the starting symmetry unless such an order lowers it. All this is at 0 K, for perfectly ordered crystals, without zero-point energy, spin–orbit coupling or a Hubbard U. VASP gives the energies, forces and stresses, and our own optimiser moves the atoms and the cell, with the stress corrected for the finite cutoff.", "caveats": ["Spin–orbit coupling, which is left out, may narrow this gap. In our tests on 207 iodides, pooled over methods from PBE and r²SCAN to hybrids and G₀W₀, it took 0.2 eV off the gap in the median, and up to 0.5."]}, "structure": {"cell": {"a": 4.487, "c": 6.92}, "sites": [["Ca", "1a", 0, 0, 0], ["I", "2d", "1/3", "2/3", 0.2592]], "relaxed_in": "rVV10", "starting_structure": "a calculated one from the Materials Project", "before_relaxation": {"space_group": "P-3m1", "cell": {"a": 4.529, "c": 7.21}, "sites": [["Ca", "1a", 0, 0, 0], ["I", "2d", "1/3", "2/3", 0.2443]]}}, "values": {"volume_Å3_per_atom": 40.21, "density_g_per_cm3": 4.05, "formation_energy_eV_per_atom": -1.641, "band_gap_eV": 3.23, "least_direct_gap_eV": 3.8, "magnetic_order": "none"}, "measured": ["Measured at an unlisted temperature: a = 4.480 Å and c = 6.960 Å (Wyckoff, Crystal Structures, volume 1, 1963; COD 9009097). The relaxed volume is 0.3% smaller. Only the cell is compared, since that entry's coordinates are uncertain."], "notes_on_the_results": {"notes": ["Relaxed CaI₂: space group P-3m1, 3 atoms in the primitive cell, 40.21 Å³ per atom, 4.05 g/cm³", "Neighbours: Ca has 6 I at 3.15 Å [CaI₆ octahedron]. I has 3 Ca at 3.15 Å.", "The strongest bonds, judged by their lengths, form layers, and the shortest contact between those is I–I at 4.22 Å.", "Formation energy: −1.641 eV per atom, from fcc Ca (space group Fm-3m) and solid I₂ (space group Cmce).", "Magnetism: no moments survive from a start with parallel spins.", "Band gap (rVV10): 3.23 eV, indirect, from Γ to M. The least direct gap is 3.80 eV, at Γ. Spin–orbit coupling, which is left out, may narrow this gap. In our tests on 207 iodides, pooled over methods from PBE and r²SCAN to hybrids and G₀W₀, it took 0.2 eV off the gap in the median, and up to 0.5."]}, "run_times": {"this_calculation": ["VASP, rVV10 single point (3 atoms, 48 k-points, spin-polarised, light settings): 17 s on 16 vCPUs (Intel Xeon).", "The learned potential PET-OMat, finite-difference Hessian to precondition DFT's relaxation, 2 runs (3 atoms): 9 to 11 s each on 4 vCPUs (AMD EPYC).", "VASP, rVV10 relaxation, 2 runs (3 atoms): 64 s (48 k-points, 5 steps) and 73 s (240 k-points, 3 steps) on 16 vCPUs (Intel Xeon).", "VASP, rVV10 single point with band energies (3 atoms, 100 k-points, bands at 90 k-points): 20 s on 16 vCPUs (AMD EPYC).", "Together these used 48 vCPU-minutes."]}}